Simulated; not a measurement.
{"step": "cyclo[C(CH2CH2)CHCHCHCH]* + O* → cyclo[C(CHCH2)CHCHCHCH]* + OH*", "face": "Ru(10-11)", "about": "Part of a network of reactions for the thermal atomic layer deposition of Ru on itself. The slab was cut from the crystal at rev-vdW-DF2's lattice (a = 2.711, c = 4.276 Å), and is 6.5 Å thick, with its lowest 50% of atoms held. In rev-vdW-DF2 its surface energy is 10% above that of the lowest face that was tried, (0001). In rev-vdW-DF2's tests of this slab with Cl, CO and an adatom, a finer k-mesh than the energies' moved an energy of adsorption by up to 0.02 eV (1.0%), a wider cell (where the site was the same) by 0.008 eV (0.4%), and more held layers by 0.09 eV (4.8%), where the percentages are of those energies' mean size.", "method": "Plane-wave PAW DFT in our DFT code. rev-vdW-DF2 made the structures and vibrations, from starts that learned potentials proposed, and r²SCAN+rVV10, optB88-vdW and RPBE are single points on those structures. optB88-vdW is close kin to rev-vdW-DF2, so their agreement shows little, and RPBE has no dispersion, so it binds large fragments too weakly. A star marks what is adsorbed. Each fragment is alone in its cell on a clean face, where a film that grows is crowded and rough. Energies are electronic, with no zero-point energy unless they say so. The slab is Ru56, with its lowest 28 atoms held, in a cell of 0.93 nm² by 22.5 Å, with a dipole correction. Its k-mesh is 2×2 shifted for structures and 3×3 for energies, which are extrapolated from a Gaussian smearing of 0.2 eV. Each energy had a search for lower electronic states. rev-vdW-DF2's also tested for a magnet, and the other methods have spin only where it found one. Wavenumbers are with the slab held still, so by the reduced mass the stretch of a bond to one of its atoms is too low, by up to about half where that atom is much the lighter. Reactants and products are each at their lowest found, and apart, from runs that aren't among those timed here. Atoms count as bonded within 1.22 times the sum of their covalent radii plus 0.1 Å, and hollows of different stacking aren't told apart.", "search": "The learned potential PET-MAD began 18 scans and 40 guesses with the bonds half made, and refined the lowest, which it also tried at 24 other places. Another learned potential climbed from 32 copies of the lowest tops. DFT tried 2 of the lowest paths, and a lower one may exist. Moves between sites and conformers are taken to be faster than the step. One calculator jumped between all these structures, which is the likely cause of any warning on its trajectory's energy.", "known_errors": ["Against 15 barriers of small molecules on Ru, Rh, Ir and NiAl, derived from measurements (three are those of functionals that match molecular beams, one of them RPBE), the mean absolute error was 0.41 eV (46% of the mean size) in rev-vdW-DF2, 0.50 (55%) in r²SCAN+rVV10, 0.35 (39%) in optB88-vdW and 0.16 (18%) in RPBE. On average rev-vdW-DF2 put the 7 from the gas 0.56 eV (77%) too low, the 5 splittings on the surface 0.29 eV (31%) too low and the 3 recombinations 0.28 eV (22%) too high. In rev-vdW-DF2, 29 differences between them of over 0.2 eV (0.87 on average) were 58% off, and 86% had the right sign. So rev-vdW-DF2 missed our pass mark (0.2 eV and 25%, with differences under 50% off and 85% right in sign). RPBE met it. Trends between faces are barely tested. No measured case had a halogen, a precursor or a large ligand, or was on Mo or a silicide.", "A random 162 steps were searched again on PET-MAD alone, about three times as hard and from another seed. In rev-vdW-DF2 its top was over 0.1 eV lower (about 14% of a typical barrier) in 24, and that much higher in 11. Only 10 of the lower ones were converged saddles that lead to the products, and those were at most 0.5 eV lower.", "As a test of the program alone, VASP made r²SCAN+rVV10 single points on the same structures for 1099 steps of smaller fragments without spin. Its barriers differed from our DFT code's by a mean 0.004 eV (0.6% of their mean size), and by at most 0.03."], "outcome": "On the lowest proposed path DFT couldn't converge this step's saddle, so the barrier is only an estimate, which may be too high or too low. The top is no stationary point: DFT relaxed it with its reacting coordinates held where PET-MAD's path was highest, and with springs on any other bond within the adsorbate that was about to part. ", "reaction_energy_eV": {"rev-vdW-DF2": -0.15, "r²SCAN+rVV10": -0.22, "optB88-vdW": -0.16, "RPBE": -0.05, "range": "0.17 eV, 117% of their mean size (0.07 eV without RPBE)", "signs": "agree"}, "in_rev-vdW-DF2": {"apart": {"cyclo[C(CH2CH2)CHCHCHCH]*": "C to 2 Ru (×3); H to 1 Ru; C to 1 Ru (×3)", "O*": "O to 3 Ru", "cyclo[C(CHCH2)CHCHCHCH]*": "C to 2 Ru; C to 1 Ru (×5)", "OH*": "O to 3 Ru"}, "at_the_top": {"bonds_to_the_slab_Å": {"C1–Ru(s)": [2.25, 2.31], "C4–Ru(s)": [2.23], "H6–Ru(s)": [2.01], "C7–Ru(s)": [2.38], "C8–Ru(s)": [2.19], "C10–Ru(s)": [2.2], "C12–Ru(s)": [2.34], "C14–Ru(s)": [2.18], "O16–Ru(s)": [1.98, 1.98]}, "own_bonds_Å": {"C1–C4": 1.49, "C4–C7": 1.48, "C7–C8": 1.47, "C8–C10": 1.48, "C10–C12": 1.43, "C7–C14": 1.44, "C12–C14": 1.46}, "bader_charge_e": -1.28, "bader_charges_e": {"C1": -0.25, "C4": -0.18, "C7": -0.09, "C8": -0.14, "C10": -0.12, "C12": -0.11, "C14": -0.13, "O16": -0.92}, "work_function_eV": {"clean": 5.2, "with_it": 4.19}, "d_band_centre_of_the_bonded_atoms_when_clean_eV": -1.38, "largest_move_of_a_slab_atom_Å": 0.14, "wavenumbers_cm-1": "1394i 106 119 157 235 274 280 322 343 355 379 416 450 550 577 591 603 614 715 725 746 756 793 852 870 957 967 986 1024 1030 1051 1079 1113 1191 1232 1267 1294 1314 1325 1340 1400 2600 2908 2990 3045 3087 3094 3112"}}, "run_times": ["a search for a fragment's poses with the learned potential PET-MAD (71 atoms): 630 s on 16 vCPUs (Intel Xeon).", "a search for a step's saddles with the learned potential PET-MAD (72 atoms): 1,640 s on 16 vCPUs (Intel Xeon).", "rev-vdW-DF2 search for a saddle and its ends in our DFT code, with the learned potential PET-MAD choosing the steps, 2 runs (72 atoms): 348 to 5,899 s each on 16 vCPUs (AMD EPYC, Intel Xeon).", "rev-vdW-DF2 relaxation of a slab in our DFT code (56 atoms): 27 s on 16 vCPUs (AMD EPYC).", "rev-vdW-DF2 single point on a slab in our DFT code, with a search for lower electronic states, 3 runs (56 to 72 atoms): 19 to 218 s each on 16 vCPUs (AMD EPYC).", "r²SCAN+rVV10 single point on a slab in our DFT code, with a search for lower electronic states, 2 runs (56 to 72 atoms): 134 to 295 s each on 16 vCPUs (AMD EPYC, Intel Xeon).", "optB88-vdW single point on a slab in our DFT code, with a search for lower electronic states, 2 runs (56 to 72 atoms): 45 to 80 s each on 16 vCPUs (AMD EPYC, Intel Xeon).", "RPBE single point on a slab in our DFT code, with a search for lower electronic states, 2 runs (56 to 72 atoms): 30 to 65 s each on 16 vCPUs (AMD EPYC, Intel Xeon).", "searches for saddles and their ends with a learned potential, and not DFT (72 atoms): 15 s on one shared H100.", "rev-vdW-DF2 force constants of an adsorbate by finite differences in our DFT code, 3 runs (72 atoms): 318 to 1,121 s each on 16 vCPUs (AMD EPYC, Intel Xeon)."]}